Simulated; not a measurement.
{"formula": "PtS2", "space_group": "R-3m", "property": "point defect", "of": {"defect": "S vacancy"}, "method": {"name": "HSE06 supercell at one k-point, with the atoms held where r²SCAN+rVV10 left them after a search in PBEsol, and corrected for its size", "program": "VASP 6.6.1, with our DFT code for the band gap and the permittivities, and pydefect 0.10.1 for the correction", "known_error": "Seven anion vacancies' levels were 0.5 eV from measured ones on average."}, "notes": ["Charges from +2 to −4 were calculated, in a supercell of 48 atoms whose images lie 9.8 Å apart. There, at one mean-value k-point, away from Γ, VASP relaxed 19 defect structures with PBEsol, and then, with r²SCAN+rVV10, the best at each charge that the defect held. A relaxation stops, often at its first step in the second functional, once it is predicted to gain under 4 meV more in the first or 8 meV in the second, and that gain is counted. One that runs out of steps may have up to 50 meV left. The size correction (after Kumagai and Oba) uses a static permittivity of 6.2 to 15.1 by axis.", "Each charge's spin was chosen at a k-point that splits degenerate levels, and in PBEsol unless another came close there, so a higher one may be the true one.", "The remaining notes are on the crystal's structure and ground state.", "The gap in r²SCAN+rVV10 is typically 20 to 30% too narrow, by our tests."], "caution": "Some of these results are doubtful; see the notes after them.", "values": {"host_band_gap_eV": 1.76, "stable_charges": [1, 0, -1, -2], "transition_levels": [{"charges": "+1/0", "above_valence_band_eV": 0.35, "below_conduction_band_eV": 1.41}, {"charges": "0/-1", "above_valence_band_eV": 1.26, "below_conduction_band_eV": 0.5}, {"charges": "-1/-2", "above_valence_band_eV": 1.7, "below_conduction_band_eV": 0.06}]}, "structure": {"cell": {"a": 3.529, "c": 16.569}, "sites": [["Pt", "3a", 0, 0, 0], ["S", "6c", 0, 0, 0.2583]], "relaxed_in": "r²SCAN+rVV10", "starting_structure": "a calculated one from the Open Quantum Materials Database"}, "ground_state": {"method": "r²SCAN+rVV10", "program": "our DFT code", "energy_above_hull_meV_per_atom": 9, "magnetic_order": "none"}, "notes_on_the_results": {"notes": ["VASP then ran HSE06 on six of the defect's structures and on the perfect cell, with the atoms held. Those are the states that were stable in r²SCAN or might become so, and the hybrid hasn't tested any other charge. The valence-band top is the perfect cell's highest level, moved by r²SCAN's step from its k-point to the true top, and the gap of 1.8 eV is HSE06's by our DFT code. These values leave out spin–orbit coupling, which widens the ground state's gap by 0.02 eV.", "As the Fermi level rises through the gap, the defect's charge goes from +1 to 0, then −1, then −2. (+1/0) lies 0.35 eV above the valence-band top and 1.41 eV below the conduction-band bottom. (0/−1) lies 1.26 eV above the valence-band top and 0.50 eV below the conduction-band bottom. (−1/−2) lies 1.70 eV above the valence-band top and 0.06 eV below the conduction-band bottom.", "Counting from the valence-band top, the study from r²SCAN+rVV10's energies, in the same gap, has (+1/0) at 0.38 eV; (0/−1) at 1.34 eV; (−1/−2) at 1.75 eV.", "At a charge of +1, with one unpaired electron and 54% of the atoms' spin on three S and two Pt, its 3 nearest Pt (at first 2.39 Å away) move by under 0.05 Å on average. At a charge of 0, its 3 nearest Pt (at first 2.39 Å away) move about 0.05 Å inwards. At a charge of −1, with one unpaired electron and 91% of the atoms' spin on three Pt and three S, its 3 nearest Pt (at first 2.39 Å away) move about 0.05 Å inwards. At a charge of −2, with two unpaired electrons and 88% of the atoms' spin on three Pt and three S, its 3 nearest Pt (at first 2.39 Å away) move about 0.05 Å inwards.", "That near the conduction-band bottom, and at so high a charge, (−1/−2) may not lie in the gap at all, given the error of the correction for the cell's size.", "In r²SCAN another spin lay about as low at a charge of −2. The hybrid wasn't run with that spin, so such a charge may be more stable than it seems here.", "The remaining notes are on the crystal's structure and ground state.", "The crystal lies 9 meV per atom above another structure of this formula, a measured one (COD 1541044) in space group P-3m1."]}, "run_times": {"this_property": ["Our DFT code, r²SCAN single point, 2 runs (3 atoms): 4 s (196 k-points) and 9 s (784 k-points) on 4 vCPUs.", "Our DFT code, r²SCAN single point with band energies, 2 runs (3 atoms, 196 k-points): 4 s (bands at 31 k-points) and 5 s (bands at 100 k-points) on 4 vCPUs (Intel Xeon).", "Our DFT code, HSE06 single point with band energies, 2 runs (3 atoms, 256 k-points): 11 s (bands at 1 k-point) and 16 s (bands at 4 k-points) on 16 vCPUs.", "Our DFT code, r²SCAN single point with band energies (3 atoms, 320 k-points, bands at 4 k-points): 4 s on 4 vCPUs (AMD EPYC).", "Our DFT code, r²SCAN DFPT Γ-point phonons, permittivity and Born charges with their ground state (3 atoms, 392 k-points, further k-points of its own for the field's response): 26 s on 4 vCPUs (Intel Xeon).", "pydefect, finite-size charge corrections, 28 runs: 2 to 4 s each on 4 vCPUs, summing to 75 s.", "Its runs, timed or not, include those on the perfect crystal, and the semilocal search for the defect's structures."]}}